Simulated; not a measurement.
{"formula": "Pb3O4", "space_group": "P4_2/mbc", "property": "infrared spectrum", "method": {"name": "r²SCAN, from the harmonic vibrations at Γ and the Born charges", "program": "dft", "known_error": "In our tests of r²SCAN on 200 measured infrared and Raman lines of 41 crystals, half of the frequencies were within 1.6% and nine in ten within 7%, soft ones worst, but no intensity was compared with a measurement."}, "notes": ["By symmetry, the optical modes are 5A1g + 7B1g + 5B2g + 9Eg, seen in Raman spectra alone; 4A2u + 12Eu, seen in infrared spectra alone; and 3A1u + 7A2g + 5B1u + 3B2u, seen in neither.", "The lines are at their harmonic, transverse frequencies. Stability away from Γ wasn't calculated. Only some are described one by one, mostly the strongest. Intensities are areas, averaged over directions and for a mole of the formula as it's written. A relative one has the largest as 100, and is null where symmetry forbids the line. Brackets give the direction of the field that is absorbed. Only the main shares of the kinetic energy are given. A line with no motion named may still stretch bonds.", "The values leave out spin–orbit coupling.", "The remaining notes are on the crystal's structure and ground state.", "The gap in r²SCAN is typically 20 to 30% too narrow, by our tests."], "caution": "Some of these results are doubtful; see the notes after them.", "values": {"infrared_active_lines": 16, "strongest_line_cm-1": 351, "its_intensity_km_per_mol": 1355, "total_intensity_km_per_mol": 5467, "highest_polar_longitudinal_frequency_cm-1": 554, "lines": [{"frequency_cm-1": 33, "symmetry": "Eg", "relative_intensity": null, "raman_active": true, "kinetic_energy": "Pb 86%"}, {"frequency_cm-1": 271, "symmetry": "Eu (⊥ c)", "relative_intensity": 49, "raman_active": false, "kinetic_energy": "O 88%"}, {"frequency_cm-1": 308, "symmetry": "Eu (⊥ c)", "relative_intensity": 42, "raman_active": false, "kinetic_energy": "O 87%"}, {"frequency_cm-1": 351, "symmetry": "A2u (∥ c)", "relative_intensity": 100, "raman_active": false, "kinetic_energy": "O 91%", "motion": "stretches Pb–O"}, {"frequency_cm-1": 375, "symmetry": "Eu (⊥ c)", "relative_intensity": 18, "raman_active": false, "kinetic_energy": "O 99%", "motion": "stretches Pb–O"}, {"frequency_cm-1": 410, "symmetry": "Eu (⊥ c)", "relative_intensity": 91, "raman_active": false, "kinetic_energy": "O 93%", "motion": "stretches Pb–O"}, {"frequency_cm-1": 453, "symmetry": "A2u (∥ c)", "relative_intensity": 46, "raman_active": false, "kinetic_energy": "O 97%", "motion": "stretches Pb–O"}, {"frequency_cm-1": 505, "symmetry": "Eu (⊥ c)", "relative_intensity": 14, "raman_active": false, "kinetic_energy": "O 94%", "motion": "stretches Pb–O"}, {"frequency_cm-1": 519, "symmetry": "Eu (⊥ c)", "relative_intensity": 15, "raman_active": false, "kinetic_energy": "O 98%", "motion": "stretches Pb–O"}, {"frequency_cm-1": 561, "symmetry": "A2g", "relative_intensity": null, "raman_active": false, "kinetic_energy": "O 97%", "motion": "stretches Pb–O"}], "all_absorbing_lines_cm-1": [54, 56, 71, 84, 111, 122, 150, 203, 271, 308, 351, 375, 410, 453, 505, 519], "their_relative_intensities": [1, 4, 1, 1, 0, 8, 13, 0, 49, 42, 100, 18, 91, 46, 14, 15]}, "structure": {"cell": {"a": 8.903, "c": 6.629}, "sites": [["Pb", "4d", 0, 0.5, 0.25], ["Pb", "8h", 0.1453, 0.1641, 0], ["O", "8g", 0.329, 0.829, 0.25], ["O", "8h", 0.0946, 0.6341, 0]], "relaxed_in": "r²SCAN", "starting_structure": "a measured one from the Crystallography Open Database"}, "measured": ["The measured highest Raman-active phonon that isn't an LO mode is 548 cm⁻¹, at room temperature, by Raman spectroscopy (Li et al., Materials, 2024).", "A measured frequency includes anharmonicity, which a harmonic one leaves out, and a mode that the measurement doesn't see can lie higher."], "ground_state": {"method": "r²SCAN", "program": "dft", "energy_above_hull_meV_per_atom": 0, "magnetic_order": "none"}, "notes_on_the_results": {"notes": ["The second strongest line, at 410 cm⁻¹, is 91% as strong as the strongest, so a small error could make them change places.", "The Born charges, as means over directions and each element's atoms, are 3.26 for Pb and −2.44 for O.", "The remaining notes are on the crystal's structure and ground state.", "The crystal's relaxation began in space group Pbam with 28 atoms in the primitive cell, and ended within 0.03 Å of the higher symmetry of space group P4_2/mbc."]}, "run_times": {"this_property": ["r²SCAN DFPT Γ-point phonons, permittivity and Born charges with their ground state (28 atoms, 36 k-points, 288-point k-mesh for the field's response in a reduced basis): 43 min on 16 vCPUs (Intel Xeon)."]}}